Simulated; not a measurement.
{"formula": "Ca3Ce2HfN6", "space_group": "C2/m", "property": "effective masses", "method": {"name": "r²SCAN without spin–orbit coupling or phonons, as the bare bands' conductivity masses, averaged over each edge's carriers at 300 K", "program": "The DFT code and BoltzTraP2 26.3.1"}, "notes": ["A carrier's mass is the harmonic mean over directions.", "The distance to the next band is the least at one k-point, among the states within 0.1 eV of the edge.", "Coordinates of k are in the reciprocal axes of the conventional cell.", "The remaining notes are on the crystal's structure and ground state.", "The gap in r²SCAN is typically 20 to 30% too narrow, by our tests."], "caution": "Some of these results are doubtful; see the notes after them.", "values": {"electron_mass_mₑ": 8.4, "electron_masses_by_direction_mₑ": {"at 7° from the normal to the ab plane": 4.5, "at 7° from a": 14, "along b": 17}, "electron_density_of_states_mass_mₑ": 10, "effective_density_of_conduction_states_at_300_K_per_cm3": 8.1e+20, "conduction_bottom_at": "near k = (0.72, 0, −0.39)", "distance_to_the_next_conduction_band_eV": 0.0, "hole_mass_mₑ": 1.5, "hole_masses_by_direction_mₑ": {"along b": 1.2, "at 2° from a": 1.2, "at 2° from the normal to the ab plane": 2.6}, "hole_density_of_states_mass_mₑ": 3.4, "effective_density_of_valence_states_at_300_K_per_cm3": 1.6e+20, "valence_top_at": "zone-boundary point k = (0, 1, 0)", "distance_to_the_next_valence_band_eV": 0.08}, "structure": {"cell": {"a": 6.009, "b": 10.416, "c": 5.995, "beta": 109.49}, "sites": [["Ca", "2a", 0, 0, 0], ["Ca", "4g", 0, 0.3374, 0], ["Ce", "4h", 0, 0.167, 0.5], ["Hf", "2d", 0, 0.5, 0.5], ["N", "4i", 0.2556, 0, 0.717], ["N", "8j", 0.2309, 0.3419, 0.7191]], "relaxed_in": "r²SCAN", "starting_structure": "a calculated one from the Alexandria database"}, "ground_state": {"method": "r²SCAN", "program": "dft", "energy_above_hull_meV_per_atom": 16, "magnetic_order": "none"}, "notes_on_the_results": {"notes": ["HSE06 puts the conduction bottom at zone-boundary point k = (0, 1, 0), so the electrons' masses may differ from these.", "The conduction band may be cerium's 4f, which r²SCAN misplaces."], "on_the_method": {"known_error": "We have no test on bands as narrow as its electrons', whose masses depend strongly on the functional, and whose real carriers often hop as small polarons."}}, "run_times": {"this_property": ["r²SCAN single point with band energies, 5 runs (12 atoms, 60 k-points): from 15 s (bands at 94 k-points) to 32 s (bands at 320 k-points) on 16 vCPUs, summing to 1.8 min.", "r²SCAN single point with band energies (12 atoms, 60 k-points, bands at 1 k-point): 18 s on 4 vCPUs (Intel Xeon).", "BoltzTraP2, band interpolation and Boltzmann transport (12 atoms, 13 bands, 601 irreducible k-points): 11 s on 4 vCPUs (AMD EPYC).", "Together these used 31 vCPU-minutes."]}}